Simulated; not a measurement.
{"material": "amorphous SiO₂/largely crystalline HfO₂ with an oxide layer of 75% Mo and 25% Ba", "family": "dipole layers between amorphous silica and largely crystalline hafnia", "design": {"dopant": "Mo", "codopant": "Ba", "share": 25}, "added_cations_1e14_per_cm2": {"Ba": 1.81, "Mo": 5.44}, "method": "Learned potentials made this structure. NEP89 quenched the two films, and PET-MAD relaxed them, and then, with every mass set to 25 u, melted the middle of the stack at 5000 K, held it at 3200 K for 4.5 ps, cooled it to 1400 K in 9 ps and then to 100 K, and relaxed it. r²SCAN at 500 eV (PAW, Γ point, dipole correction) then relaxed it for up to 12 steps, towards 0.12 eV/Å. Atoms tagged 0 stayed where the potentials put them, and those tagged 2 moved as one body. The undoped stacks' and crystalline oxides' values were calculated beforehand in the DFT code, with the same PAW files. A threshold shift is the vacuum step of a blank, which is the same stack with a layer of HfO₂, less this stack's.", "check_against_measurements": "This method missed its check: for six elements, differences between mean shifts were 0.32 V off, where 0.25 was allowed and predicting no change gives 0.44. That supports a large change's direction, and not its size. The other quantities are unchecked. No measured shift was compared for Ba. No measured shift was compared for Mo.", "limits": "There is no silicon channel, gate metal or fixed charge, and the layer was put at the interface by hand. The potentials have no explicit long-range electrostatics. PET-MAD's energies favour large dipoles more than r²SCAN's do, so it probably exaggerates differences between layers. The slab's free faces can set its gap. The melt's height is fixed by an assumed volume for each oxide, which the added thickness mostly repeats.", "note": "This is one small glass. Its step scatters from glass to glass by 0.6 to 1.2 V, depending on the layer, so only the mean of many is a prediction. A state's shares are as the DFT code divides it among the atoms, and another division would give other shares.", "zero_of_the_shifts": "The blank only adds HfO₂ to HfO₂, which should shift nothing, yet its vacuum step lies 0.26 ± 0.05 V from that of the stack with no layer, for an unknown cause. So the zero of these shifts is unsure by about that much, and those from the blank were mostly more negative than the measured ones.", "threshold_shift_of_all_cells_V": {"mean": -0.727, "standard_error": 0.089, "cells": 125, "mean_from_the_stack_with_no_layer": -0.458}, "r2SCAN": {"vacuum_step_hafnia_less_silica_eV": -0.25, "slab_gap_eV": 2.431, "highest_filled_state_shares": {"O": 0.95, "Si": 0.0, "Hf": 0.05, "Ba": 0.0, "Mo": 0.0}, "lowest_empty_state_shares": {"O": 0.4, "Si": 0.0, "Hf": 0.04, "Ba": 0.01, "Mo": 0.55}, "threshold_shift_V": -1.41, "largest_force_left_eV_per_angstrom": 0.116, "dopants": {"Ba": {"effective_coordination_number": 4.71, "oxygen_bond_angstrom": 2.681, "share_of_its_oxygens_on_Si": 0.0, "share_of_its_oxygens_on_Hf": 0.5}, "Mo": {"effective_coordination_number": 4.11, "oxygen_bond_angstrom": 1.785, "share_of_its_oxygens_on_Si": 0.0, "share_of_its_oxygens_on_Hf": 0.76}}, "Si_O_Si_bridges": 48, "oxygens_on_one_Si": 0, "O_O_bonds": 0}, "structure_from_the_learned_potentials": {"cell_angstrom": [10.5, 10.5, 31.0], "elements": "O O O O O O Si O O O O Si O Si O O O O O O Si Si O O O Si O O Si Si O O Si O O O Si Si O O O Si O Si O Si O O O O O Si Si Si O O Si Si O Si O Si O Si O O O Si O O O Si O Hf Hf O O Hf O Hf Hf O O Hf O O Hf O O O O O Hf Hf Hf O O O O O O Hf O Hf O O O Hf O Hf O Hf Hf Hf O O Hf O O O O O O Hf O O O O O O O O Hf O O O Hf Hf O O Hf Hf O O O Ba O O Mo Ba O O O O O O O Mo O O Mo O O O O Mo O O O Mo O Mo", "tags": "0111001010010010101010111001010000101100101101000110011100100100110111011222112211222222211111112221222212221112211111212111122211211221212221111111111111111111111111111111", "positions_angstrom": [[5.513, 0.102, 5.758], [9.727, 0.667, 10.113], [0.076, 6.396, 12.385], [6.172, 7.0, 10.567], [1.048, 9.253, 6.522], [4.401, 6.578, 8.646], [4.322, 3.532, 9.856], [0.268, 1.223, 5.717], [5.729, 0.97, 12.735], [9.171, 1.807, 7.703], [7.974, 6.078, 5.589], [4.492, 1.974, 12.408], [6.774, 4.021, 6.567], [9.333, 6.546, 8.33], [8.205, 0.096, 12.286], [2.059, 8.61, 8.835], [9.784, 8.774, 11.353], [5.366, 3.629, 8.649], [9.389, 6.609, 9.955], [2.837, 3.448, 9.208], [5.124, 7.686, 9.56], [8.251, 4.642, 6.367], [4.429, 4.828, 10.856], [8.053, 6.944, 12.288], [4.555, 3.492, 13.062], [6.03, 10.327, 8.772], [4.247, 4.987, 6.604], [6.446, 0.108, 10.306], [10.263, 1.562, 8.856], [2.534, 8.773, 10.352], [8.074, 7.434, 7.776], [4.642, 2.486, 6.35], [9.298, 1.867, 6.083], [9.106, 3.44, 5.645], [0.353, 0.448, 12.514], [2.879, 0.58, 6.257], [6.621, 10.388, 11.909], [1.581, 6.11, 11.804], [4.71, 0.629, 8.231], [7.489, 8.835, 5.662], [3.126, 1.178, 12.87], [4.408, 0.924, 6.641], [1.957, 7.561, 11.234], [1.816, 0.932, 11.926], [7.22, 0.104, 7.719], [4.318, 5.005, 12.461], [5.75, 8.758, 8.535], [9.016, 5.047, 7.757], [2.831, 7.26, 6.701], [1.612, 2.407, 11.306], [2.167, 10.247, 10.877], [1.318, 0.357, 6.637], [1.547, 7.996, 7.428], [1.492, 3.489, 10.114], [7.911, 2.954, 12.675], [1.373, 4.989, 10.672], [7.268, 7.373, 6.342], [4.265, 6.544, 7.024], [6.204, 8.876, 12.358], [5.257, 3.793, 7.036], [1.049, 0.831, 8.174], [6.475, 7.283, 12.142], [5.643, 7.14, 6.382], [7.098, 10.354, 6.107], [4.534, 2.228, 10.8], [4.125, 8.576, 10.468], [0.276, 7.023, 7.71], [9.644, 10.385, 11.538], [4.272, 1.761, 16.06], [0.186, 3.061, 9.302], [8.124, 0.929, 5.445], [9.441, 7.181, 11.478], [9.677, 6.459, 17.087], [0.419, 1.929, 25.124], [0.419, 7.184, 25.123], [5.672, 3.082, 25.546], [3.841, 4.369, 19.9], [7.687, 2.088, 17.67], [9.173, 8.334, 25.547], [9.17, 9.769, 24.019], [0.194, 0.849, 21.414], [6.941, 4.987, 19.601], [2.164, 8.331, 25.549], [7.419, 7.185, 25.128], [7.418, 0.68, 23.538], [3.918, 0.68, 23.536], [2.169, 4.518, 24.026], [5.67, 8.333, 25.555], [9.17, 5.891, 25.496], [6.384, 0.614, 17.395], [4.302, 2.15, 18.774], [2.058, 1.262, 17.801], [4.457, 0.299, 17.855], [2.313, 8.589, 20.294], [3.852, 5.656, 21.432], [9.152, 4.837, 21.931], [7.422, 3.406, 23.731], [3.919, 5.931, 23.541], [0.422, 5.922, 23.543], [4.675, 4.526, 15.458], [0.421, 3.397, 23.734], [3.918, 7.182, 25.127], [5.666, 0.642, 25.493], [2.168, 9.767, 24.017], [6.924, 7.636, 20.754], [0.419, 8.646, 23.724], [2.172, 5.889, 25.497], [5.671, 4.522, 24.022], [2.124, 4.808, 21.94], [7.506, 1.016, 21.475], [3.476, 9.712, 16.394], [5.669, 9.77, 24.023], [9.173, 4.52, 24.025], [5.665, 3.425, 19.877], [0.994, 7.29, 20.892], [9.182, 2.065, 21.668], [4.017, 0.683, 21.445], [7.517, 10.296, 19.819], [2.167, 3.079, 25.554], [5.553, 2.091, 21.385], [3.92, 3.405, 23.737], [5.452, 6.168, 12.97], [9.113, 6.152, 19.783], [2.19, 2.914, 19.384], [6.95, 6.12, 17.231], [9.168, 0.639, 25.491], [3.92, 8.653, 23.738], [0.418, 0.672, 23.539], [7.837, 2.072, 15.477], [5.7, 10.098, 21.919], [7.418, 5.932, 23.543], [9.37, 0.967, 17.543], [7.53, 5.796, 21.316], [9.17, 3.081, 25.551], [5.667, 5.891, 25.496], [2.23, 9.903, 21.88], [7.42, 1.936, 25.12], [0.395, 5.477, 21.071], [7.418, 8.653, 23.736], [2.168, 0.637, 25.49], [3.918, 1.932, 25.122], [6.14, 6.253, 15.404], [2.425, 1.985, 21.141], [7.503, 4.894, 14.731], [0.602, 9.853, 19.663], [8.43, 9.539, 15.716], [2.381, 7.796, 18.265], [0.604, 9.626, 16.921], [4.417, 3.348, 16.742], [0.9, 4.96, 16.027], [6.04, 3.502, 17.601], [4.378, 7.016, 16.273], [2.796, 5.576, 12.801], [6.906, 7.838, 14.796], [8.119, 8.247, 18.186], [3.635, 10.22, 19.658], [10.07, 3.56, 14.381], [2.944, 8.014, 16.604], [3.845, 7.434, 20.745], [8.817, 3.995, 17.651], [6.91, 8.74, 19.326], [1.77, 7.415, 15.477], [0.383, 1.843, 19.572], [7.373, 2.268, 19.612], [1.007, 4.506, 19.469], [8.49, 5.692, 18.1], [2.81, 3.84, 17.372], [5.723, 4.835, 21.813], [5.393, 8.882, 18.417], [0.519, 0.376, 18.146], [9.175, 10.076, 21.885], [8.328, 3.348, 14.274]]}, "structure_after_r2SCAN": {"cell_angstrom": [10.5, 10.5, 31.0], "elements": "O O O O O O Si O O O O Si O Si O O O O O O Si Si O O O Si O O Si Si O O Si O O O Si Si O O O Si O Si O Si O O O O O Si Si Si O O Si Si O Si O Si O Si O O O Si O O O Si O Hf Hf O O Hf O Hf Hf O O Hf O O Hf O O O O O Hf Hf Hf O O O O O O Hf O Hf O O O Hf O Hf O Hf Hf Hf O O Hf O O O O O O Hf O O O O O O O O Hf O O O Hf Hf O O Hf Hf O O O Ba O O Mo Ba O O O O O O O Mo O O Mo O O O O Mo O O O Mo O Mo", "tags": "0111001010010010101010111001010000101100101101000110011100100100110111011222112211222222211111112221222212221112211111212111122211211221212221111111111111111111111111111111", "positions_angstrom": [[5.513, 0.102, 5.758], [9.734, 0.662, 10.105], [0.084, 6.414, 12.381], [6.202, 7.006, 10.542], [1.048, 9.253, 6.522], [4.401, 6.578, 8.646], [4.322, 3.541, 9.861], [0.268, 1.223, 5.717], [5.743, 0.992, 12.719], [9.171, 1.807, 7.703], [7.974, 6.078, 5.589], [4.499, 1.991, 12.408], [6.774, 4.021, 6.567], [9.333, 6.546, 8.33], [8.216, 0.128, 12.268], [2.059, 8.61, 8.835], [9.788, 8.785, 11.357], [5.366, 3.629, 8.649], [9.403, 6.618, 9.948], [2.837, 3.448, 9.208], [5.134, 7.681, 9.558], [8.251, 4.642, 6.367], [4.417, 4.84, 10.854], [8.061, 6.946, 12.261], [4.564, 3.509, 13.048], [6.03, 10.327, 8.772], [4.247, 4.987, 6.604], [6.46, 0.146, 10.287], [10.263, 1.562, 8.856], [2.543, 8.77, 10.35], [8.074, 7.434, 7.776], [4.642, 2.486, 6.35], [9.298, 1.867, 6.083], [9.106, 3.44, 5.645], [0.366, 0.451, 12.508], [2.879, 0.58, 6.257], [6.634, 10.419, 11.888], [1.583, 6.111, 11.796], [4.71, 0.629, 8.231], [7.489, 8.835, 5.662], [3.134, 1.191, 12.87], [4.408, 0.924, 6.641], [1.955, 7.555, 11.214], [1.832, 0.931, 11.925], [7.22, 0.104, 7.719], [4.324, 5.027, 12.464], [5.75, 8.758, 8.535], [9.016, 5.047, 7.757], [2.831, 7.26, 6.701], [1.614, 2.399, 11.296], [2.184, 10.242, 10.88], [1.318, 0.357, 6.637], [1.547, 7.996, 7.428], [1.491, 3.486, 10.112], [7.928, 3.115, 12.524], [1.365, 4.984, 10.671], [7.268, 7.373, 6.342], [4.265, 6.544, 7.024], [6.209, 8.905, 12.283], [5.257, 3.793, 7.036], [1.049, 0.831, 8.174], [6.49, 7.31, 12.122], [5.643, 7.14, 6.382], [7.098, 10.354, 6.107], [4.528, 2.235, 10.799], [4.131, 8.563, 10.468], [0.276, 7.023, 7.71], [9.654, 10.395, 11.536], [4.302, 2.033, 15.852], [0.186, 3.061, 9.296], [8.124, 0.929, 5.445], [9.45, 7.19, 11.47], [9.629, 6.724, 16.848], [0.496, 2.223, 24.936], [0.496, 7.478, 24.934], [5.749, 3.376, 25.358], [3.925, 4.662, 19.7], [7.734, 2.334, 17.475], [9.25, 8.628, 25.359], [9.247, 10.063, 23.83], [0.254, 1.134, 21.23], [7.065, 5.2, 19.442], [2.241, 8.626, 25.36], [7.496, 7.479, 24.939], [7.496, 0.974, 23.35], [3.995, 0.974, 23.348], [2.246, 4.812, 23.838], [5.746, 8.627, 25.367], [9.246, 6.185, 25.308], [6.417, 0.876, 17.186], [4.358, 2.445, 18.54], [2.133, 1.493, 17.62], [4.492, 0.566, 17.656], [2.377, 8.871, 20.107], [3.931, 5.942, 21.244], [9.233, 5.128, 21.745], [7.5, 3.7, 23.543], [3.996, 6.225, 23.352], [0.499, 6.217, 23.355], [4.62, 4.795, 15.299], [0.498, 3.691, 23.545], [3.996, 7.476, 24.939], [5.743, 0.936, 25.304], [2.245, 10.061, 23.829], [6.903, 7.877, 20.569], [0.496, 8.941, 23.536], [2.249, 6.184, 25.309], [5.748, 4.816, 23.833], [2.202, 5.108, 21.745], [7.569, 1.286, 21.282], [3.508, 9.986, 16.183], [5.746, 10.064, 23.835], [9.25, 4.814, 23.837], [5.729, 3.696, 19.692], [1.028, 7.61, 20.703], [9.239, 2.343, 21.458], [4.083, 0.959, 21.272], [7.552, 10.549, 19.623], [2.244, 3.373, 25.366], [5.61, 2.373, 21.193], [3.996, 3.699, 23.548], [5.437, 6.222, 12.917], [9.181, 6.449, 19.6], [2.241, 3.208, 19.195], [6.938, 6.364, 17.159], [9.245, 0.933, 25.303], [3.997, 8.947, 23.55], [0.496, 0.967, 23.351], [7.96, 2.241, 15.292], [5.772, 10.374, 21.714], [7.495, 6.226, 23.355], [9.407, 1.189, 17.399], [7.6, 6.074, 21.145], [9.246, 3.375, 25.363], [5.744, 6.185, 25.307], [2.31, 10.185, 21.692], [7.496, 2.23, 24.932], [0.472, 5.786, 20.908], [7.495, 8.948, 23.548], [2.245, 0.931, 25.301], [3.995, 2.226, 24.934], [6.128, 6.428, 15.348], [2.516, 2.282, 20.942], [7.438, 5.022, 14.63], [0.67, 10.145, 19.497], [8.52, 9.645, 15.67], [2.414, 8.069, 18.086], [0.659, 9.872, 16.772], [4.431, 3.592, 16.587], [0.914, 5.217, 15.883], [6.092, 3.767, 17.381], [4.363, 7.292, 16.112], [2.792, 5.585, 12.796], [6.932, 7.95, 14.647], [8.132, 8.473, 18.053], [3.702, 10.512, 19.468], [10.086, 3.862, 14.198], [2.937, 8.305, 16.412], [3.899, 7.721, 20.562], [8.879, 4.246, 17.492], [6.91, 8.999, 19.161], [1.765, 7.689, 15.286], [0.447, 2.134, 19.367], [7.411, 2.504, 19.405], [1.06, 4.802, 19.299], [8.525, 5.939, 17.952], [2.807, 4.074, 17.209], [5.797, 5.115, 21.624], [5.418, 9.157, 18.211], [0.582, 0.647, 17.977], [9.246, 10.356, 21.676], [8.356, 3.554, 14.113]]}, "run_times": ["melt and quench of 2 cells with the learned potential PET-MAD, 64 runs (172 atoms): 2,215 to 5,011 s each on 4 vCPUs (AMD EPYC, Intel Xeon).", "r²SCAN relaxation, 128 runs (172 atoms): 112 to 2,247 s each on 16 vCPUs (AMD EPYC, Intel Xeon).", "HSE06 single point, 4 runs (172 atoms): 556 to 752 s each on 16 vCPUs (AMD EPYC, Intel Xeon)."]}